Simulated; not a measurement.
{"formula": "Cd2SnO4", "space_group": "Pbam", "property": "an insulator's quasiparticle gap, with spin–orbit coupling", "method": {"name": "G₀W₀ with spin–orbit coupling, starting from the crystal as relaxed in r²SCAN", "program": "dft", "run_in": "G₀W₀ with spin–orbit coupling", "as_run": ["G₀W₀ from r²SCAN, by the DFT code, on the structure that r²SCAN relaxed in the DFT code, with the screening's full dependence on frequency and without phonons. Each band edge is then moved as spin–orbit coupling moves it in r²SCAN."], "by_quantity": ["band gap, least direct gap: G₀W₀ from r²SCAN, plus r²SCAN's shift by spin–orbit coupling"], "in_general": "One step of many-body perturbation theory corrects the band edges, usually r²SCAN's. With elements beyond Ni, each then moves as spin–orbit coupling moves it in r²SCAN. Excitons and phonons are left out. On 23 heavy-atom crystals it missed measured gaps by 0.2 eV on average and 0.9 at worst, mostly too wide. Beyond those, CsF's was 0.8 too narrow. Copper's filled d levels make gaps about 1 eV too narrow, probably partly because our basis is incomplete. The DFT code calculates the quasiparticle levels, and r²SCAN's with and without the coupling. Our own scripts extrapolate the first in plane waves and k-points, interpolate them onto the crystal's denser bands, and add the coupling's effect.", "caveats": ["No parameter was fitted to measurement, but r²SCAN is G₀W₀'s usual start here because it came nearest to measured gaps in tests, which may have included this crystal."]}, "notes": ["G₀W₀ from r²SCAN, by the DFT code, on the structure that r²SCAN relaxed in the DFT code, with the screening's full dependence on frequency and without phonons. Each band edge is then moved as spin–orbit coupling moves it in r²SCAN."], "values": {"band_gap_by_G₀W₀_plus_r²SCAN's_shift_by_spin–orbit_coupling_in_eV": 2.15, "least_direct_gap_by_G₀W₀_plus_r²SCAN's_shift_by_spin–orbit_coupling_in_eV": 2.2, "excess_of_the_least_direct_gap_over_the_band_gap_by_G₀W₀_plus_r²SCAN's_shift_by_spin–orbit_coupling_in_eV": 0.05}, "structure": {"cell": {"a": 5.586, "b": 9.935, "c": 3.2}, "sites": [["Cd", "4g", 0.06, 0.3233, 0], ["Sn", "2b", 0, 0, 0.5], ["O", "4g", 0.2343, 0.0408, 0], ["O", "4h", 0.1361, 0.8082, 0.5]], "relaxed_in": "r²SCAN", "starting_structure": "a measured one from the Crystallography Open Database"}, "notes_on_the_results": {"notes": ["Band gap in G₀W₀, with spin–orbit coupling: 2.15 eV, indirect, from the zone-boundary point k = (0, 0, 0.5) to Γ. The least direct gap is 2.20 eV, at Γ. Other k-points, in another valley or along a flat band, lie so near an edge in energy that whether the gap is direct is too close to tell. Taken at face value, the valence band is 0.03 eV lower at the zone-boundary point k = (0, 0.5, 0) than at the zone-boundary point k = (0, 0, 0.5). Here k is in the reciprocal axes of the conventional cell. Without the coupling the band gap is 2.15 eV. The steps and the error that follow are of that gap.", "In r²SCAN, G₀W₀'s two edge states lie 1.13 eV apart. With bare exact exchange in place of r²SCAN's exchange and correlation they would lie 9.5 eV apart, so screening takes back 7.4 eV. The quasiparticles' weights Z are 0.76 at the top and 0.83 at the bottom.", "Convergence: 64 k-points, with the screening and the empty bands cut off at 100 eV, give an unconverged 1.71 eV. Extrapolating the mesh, from 30 and 64 points, changes that by −0.01 eV. Extrapolating the basis, by runs with harder PAW files and cutoffs of up to 260 eV on a coarser mesh, and by a remainder that is fitted to higher cutoffs in small cells, changes it by +0.45 eV. The numerical error is about ±0.08 eV, mostly from the basis."], "on_the_method": {"caveats": ["The numerical error is about ±0.08 eV, mostly from the basis."], "uncertainty_of_the_calculation": {"band gap": "0.08 eV"}}}, "run_times": {"this_calculation": ["G₀W₀@r²SCAN quasiparticle energies with their ground state, 4 runs (14 atoms): from 14 s (4 k-points, 481 bands, 100 eV screening cutoff) to 65 s (30 k-points, 481 bands, 100 eV screening cutoff) on 4 vCPUs (AMD EPYC), summing to 2.6 min.", "G₀W₀@r²SCAN quasiparticle energies with their ground state, 2 runs (14 atoms): 21 s (64 k-points, 481 bands, 100 eV screening cutoff) and 35 s (4 k-points, 1,777 bands, 260 eV screening cutoff) on 16 vCPUs (AMD EPYC).", "r²SCAN single point with band energies, 2 runs (14 atoms, 60 k-points): 6 s (bands at 24 k-points) and 7 s (bands at 1 k-point) on 4 vCPUs.", "r²SCAN+SOC single point with band energies (14 atoms, 60 k-points, with a search for the band edges over many further k-points): 24 s on 16 vCPUs (Intel Xeon).", "Together these used 33 vCPU-minutes."]}}